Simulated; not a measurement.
{"formula": "HfMn10Si2", "space_group": "Cmcm", "property": "electric field gradients and quadrupole couplings", "method": {"name": "r²SCAN", "program": "dft", "known_error": "In our tests on 74 crystals, none a known magnet or with a U, 83 quadrupole couplings lay typically 10% from the measured ones, but small ones can be far off, and in four salts with nearly degenerate d orbitals Fe's Mössbauer splittings were mostly 1.6 to 3 times too large."}, "notes": ["The gradients are for atoms at rest. Vzz is the tensor's principal value of largest size. A coupling is the size of eQVzz/h, for the isotope's tabulated quadrupole moment Q (Stone, IAEA, INDC(NDS)-0833, 2021). A site's number counts its element's sites in the structure's order.", "Spin–orbit coupling is left out, which can move the gradients at and beside Hf. In our tests it moved some heavy elements' by next to nothing, and Bi's in Bi₂Se₃ by over half.", "The gradients are those of the magnetic state, whose order, uneven filling of the orbitals or slight distortion can give a site a gradient or an asymmetry that the structure's symmetry forbids. Where it makes a site's atoms differ, the largest is given. An NQR line leaves out the hyperfine field of that order, which would split it.", "The remaining notes are on the crystal's structure and ground state.", "r²SCAN can give a metal moments that are too large, or that the real one lacks, and can choose the wrong order.", "r²SCAN's large moments on Mn made several metals' volumes over 5% too large in our tests."], "caution": "Some of these results are doubtful; see the notes after them.", "values": {"sites": {"Hf": {"Vzz_1e21_V_per_m2": -4.51, "asymmetry": 0.67, "isotope": "177Hf", "quadrupole_coupling_size_MHz": 367, "highest_NQR_line_MHz": 75.0}, "Mn1": {"Vzz_1e21_V_per_m2": -3.59, "asymmetry": 0.22, "Vzz_axis": "at 41° to its shortest bond (to Si)", "isotope": "55Mn", "quadrupole_coupling_size_MHz": 28.6, "highest_NQR_line_MHz": 8.5}, "Mn2": {"Vzz_1e21_V_per_m2": 3.36, "asymmetry": 0.37, "Vzz_axis": "at 65° to its shortest bond (to Si)", "isotope": "55Mn", "quadrupole_coupling_size_MHz": 26.8, "highest_NQR_line_MHz": 7.83}, "Mn3": {"Vzz_1e21_V_per_m2": 2.37, "asymmetry": 0.95, "Vzz_axis": "at 64° to its shortest bond (to Mn)", "isotope": "55Mn", "quadrupole_coupling_size_MHz": 18.9, "highest_NQR_line_MHz": 5.03}, "Mn4": {"Vzz_1e21_V_per_m2": 2.66, "asymmetry": 0.54, "Vzz_axis": "along c", "isotope": "55Mn", "quadrupole_coupling_size_MHz": 21.3, "highest_NQR_line_MHz": 6.07}, "Mn5": {"Vzz_1e21_V_per_m2": 1.77, "asymmetry": 0.07, "Vzz_axis": "at 67° to its shortest bond (to Si)", "isotope": "55Mn", "quadrupole_coupling_size_MHz": 14.1, "highest_NQR_line_MHz": 4.24}, "Si": {"Vzz_1e21_V_per_m2": -3.43, "asymmetry": 0.83}}}, "structure": {"cell": {"a": 8.638, "b": 9.88, "c": 8.424}, "sites": [["Hf", "4c", 0, 0.1212, 0.25], ["Mn", "8e", 0.22, 0, 0], ["Mn", "8f", 0, 0.1552, 0.5982], ["Mn", "8f", 0, 0.3854, 0.0771], ["Mn", "8g", 0.1523, 0.6238, 0.25], ["Mn", "8g", 0.2658, 0.867, 0.25], ["Si", "8d", 0.25, 0.25, 0]], "relaxed_in": "r²SCAN", "starting_structure": "a calculated one from the Alexandria database"}, "ground_state": {"method": "r²SCAN", "program": "dft", "energy_above_hull_meV_per_atom": 86, "magnetic_order": "ferrimagnetic", "kind_of_order_is_decided_in_this_method": false}, "notes_on_the_results": {"notes": ["By Löwdin's projections, Mn1's d orbitals hold 5.67 electrons, and dxy + dx²−y² − (dxz + dyz)/2 − dz² is −0.04, with z along the axis of Vzz; Mn2's d orbitals hold 5.76 electrons, and dxy + dx²−y² − (dxz + dyz)/2 − dz² is +0.07, with z along the axis of Vzz; Mn4's d orbitals hold 5.72 electrons, and dxy + dx²−y² − (dxz + dyz)/2 − dz² is +0.13, with z along the axis of Vzz. These counts move charge from anions to cations, so they compare only between sites with like neighbours, and to about 0.03 electron. A positive imbalance makes Vzz more positive, but uneven p orbitals, which aren't counted, often outweigh it.", "At Hf and Si, a coarser mesh of k-points may change the gradient by up to a quarter, or by 0.04 × 10²¹ V/m² where it is small.", "Where the asymmetry is near 1, Vzz's sign and axis say little.", "The remaining notes are on the crystal's structure and ground state.", "The magnetic order is undecided, since the lowest states are too close to rank with confidence."]}, "run_times": {"this_property": ["r²SCAN single point with electric field gradients, 2 runs (26 atoms, spin-polarised): 41 s (150 k-points) and 2.8 min (300 k-points) on 16 vCPUs.", "r²SCAN single point (26 atoms, 256 k-points, spin-polarised): 75 s on 16 vCPUs (AMD EPYC).", "Together these used 76 vCPU-minutes."]}}